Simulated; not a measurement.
{"formula": "CuRhO2", "space_group": "R-3m", "property": "surface energy and band edges", "of": {"face": "(0 1 -1 2)", "termination": "O, with CuRh at 0.55 Å beneath it as cut"}, "method": {"name": "r²SCAN on a slab, with HSE06 for the band edges that are marked so", "program": "dft", "known_error": "In our tests on ten faces, ionisation energies were on average 0.4 eV off in HSE06 and 0.8 in r²SCAN, and up to 1.1 and 1.7 too low (MgO), and seven faces' affinities 0.3 and 0.4 eV off on average, and up to 0.9 and 1.2; the surface energy is untested."}, "notes": ["The band edges are the crystal's own, and leave out the face's states in the gap.", "The cut breaks 10.9 Rh–O (2.05 Å) bonds per nm², for the two new faces together.", "The slab is bare and stoichiometric. A learned potential (PET-OMat) chose its cut and starting positions, from which r²SCAN relaxed it, with its middle held. A reconstruction may have been missed.", "The remaining notes are on the crystal's structure and ground state.", "r²SCAN puts Cu's and Ag's filled d levels too high, so such a compound's gap is typically 0.8 to 1.5 eV too narrow, and can close."], "structure": {"cell": {"a": 3.085, "c": 17.024}, "sites": [["Cu", "3a", 0, 0, 0], ["Rh", "3b", 0, 0, 0.5], ["O", "6c", 0, 0, 0.1072]], "relaxed_in": "r²SCAN", "starting_structure": "a measured one from the Crystallography Open Database", "slab": {"atoms": 32, "thickness_A": 20.4, "surface_cell": {"a": 3.09, "b": 5.95, "gamma": 90.0}}}, "values": {"surface_energy_J_per_m2": 1.16, "ionisation_energy_eV": 4.99, "electron_affinity_eV": 3.99, "ionisation_energy_hse06_eV": 5.61, "electron_affinity_hse06_eV": 3.36, "gap_at_face_eV": 0.65, "filled_surface_states_above_valence_top_eV": 0.2, "empty_surface_states_below_conduction_bottom_eV": 0.14, "tensile_surface_stress_averaged_over_directions_N_per_m": 0.7, "outer_atoms_move_out_from_slab_middle_A": {"O": -0.11}}, "ground_state": {"method": "r²SCAN", "program": "dft", "energy_above_hull_meV_per_atom": 0, "magnetic_order": "none"}, "notes_on_the_results": {"notes": ["The band edges in HSE06 rest on its gap for the crystal, of 2.25 eV. In our tests on eight semiconductors of Ru or Ir, HSE06's gaps were 0.3 eV wider than measured on average, and r²SCAN's were the nearer in six."]}, "run_times": {"this_property": ["The learned potential PET-OMat, first guess at the structure, which DFT may not use (4 atoms): 10 s on 4 vCPUs (AMD EPYC).", "The learned potential PET-OMat, screening and relaxations of candidate slabs, 4 runs (at most 128 atoms): from 38 s (1 face) to 3.5 min (12 faces) on 16 vCPUs, summing to 6.3 min.", "r²SCAN relaxation in a fixed cell (24 atoms, 18 k-points, cell with vacuum, 5 steps): 36 s on 4 vCPUs (Intel Xeon Platinum 8488C).", "r²SCAN relaxation in a fixed cell, 8 runs (cell with vacuum): from 22 s (32 atoms, 32 k-points, 4 steps) to 1.8 min (80 atoms, 16 k-points, 4 steps) on 16 vCPUs, summing to 9.0 min.", "r²SCAN single point, 5 runs: from 11 s (8 atoms, 140 k-points) to 31 s (24 atoms, 50 k-points, cell with vacuum) on 4 vCPUs, summing to 93 s.", "r²SCAN single point, 14 runs: from 17 s (32 atoms, 50 k-points, cell with vacuum) to 1.8 min (32 atoms, 198 k-points, cell with vacuum) on 16 vCPUs (AMD EPYC), summing to 11 min.", "r²SCAN single point with band energies, 3 runs (cell with vacuum): from 33 s (32 atoms, 50 k-points, bands at 37 k-points) to 2.1 min (80 atoms, 20 k-points, bands at 23 k-points) on 16 vCPUs (AMD EPYC), summing to 4.6 min.", "r²SCAN single point with band energies, 2 runs (4 atoms, bands at 1 k-point): 4 s (196 k-points) and 6 s (432 k-points) on 4 vCPUs (AMD EPYC).", "HSE06 single point with band energies (4 atoms, 432 k-points, bands at 4 k-points): 13 s on 16 vCPUs (AMD EPYC).", "HSE06 single point, 2 runs (cell with vacuum): 3.4 min (24 atoms, 18 k-points) and 80 min (48 atoms, 14 k-points) on 16 vCPUs (AMD EPYC).", "HSE06 single point, unfinished, 2 runs (56 atoms, 12 k-points, cell with vacuum): 5.0 h each on 16 vCPUs (AMD EPYC).", "Together these used 191 vCPU-hours.", "These runs were for 5 cuts of its faces together."]}}